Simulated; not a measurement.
{"formula": "FeIn2Te3Se", "space_group": "P1", "property": "effective masses", "method": {"name": "r²SCAN+rVV10 without spin–orbit coupling or phonons, as the bare bands' conductivity masses, averaged over each edge's carriers at 300 K", "program": "The DFT code and BoltzTraP2 26.3.1", "known_error": "We have no test on magnets or on bands as narrow as its holes', whose masses depend strongly on the functional, and whose real carriers often hop as small polarons."}, "notes": ["A carrier's mass is the harmonic mean over directions.", "The distance to the next band is the least at one k-point, among the states within 0.1 eV of the edge.", "Spin–orbit coupling on its heavy atoms can change the masses markedly.", "The moments are held in their order, which a real crystal may have lost at 300 K. Another order, even of nearly the same energy, can halve or double a heavy mass.", "The remaining notes are on the crystal's structure and ground state.", "Without a U, the gap in r²SCAN+rVV10 of a compound with moments on an open d shell can be several times too narrow.", "r²SCAN+rVV10 can choose the wrong magnetic order, or give one to a crystal that really has none."], "caution": "Some of these results are doubtful; see the notes after them.", "values": {"electron_mass_mₑ": 1.7, "electron_masses_by_direction_mₑ": {"at 9° from c": 1.0, "at 17° from a": 1.5, "at 6° from the normal to the ac plane": 8.2}, "electron_density_of_states_mass_mₑ": 1.6, "effective_density_of_conduction_states_at_300_K_per_cm3": 5.2e+19, "distance_to_the_next_conduction_band_of_its_spin_eV": 0.36, "hole_mass_mₑ": 3.3, "hole_masses_by_direction_mₑ": {"at 5° from a": 1.4, "at 21° from [10−1]": 6.8, "at 4° from the normal to the ac plane": 32}, "hole_density_of_states_mass_mₑ": 3.9, "effective_density_of_valence_states_at_300_K_per_cm3": 2e+20, "distance_to_the_next_valence_band_of_its_spin_eV": 0.44}, "structure": {"cell": {"a": 6.067, "b": 6.12, "c": 7.366, "alpha": 65.58, "beta": 65.7, "gamma": 89.4}, "sites": [["Fe", "1a", 0, 0, 0], ["In", "1a", 0.5169, 0.4737, 0.0131], ["In", "1a", 0.7634, 0.2353, 0.5243], ["Te", "1a", 0.1381, 0.0617, 0.2735], ["Te", "1a", 0.3569, 0.8518, 0.7466], ["Te", "1a", 0.6141, 0.6401, 0.2778], ["Se", "1a", 0.9127, 0.3695, 0.7579]], "relaxed_in": "r²SCAN+rVV10", "starting_structure": "a calculated one from the Open Quantum Materials Database"}, "ground_state": {"method": "r²SCAN+rVV10", "program": "dft", "energy_above_hull_meV_per_atom": 51, "magnetic_order": "antiferromagnetic"}, "notes_on_the_results": {"notes": ["The gap of these bands, 0.51 eV, is well under HSE06's, 1.74, but HSE06 can overstate the gaps of such compounds, so either may be the nearer.", "The real crystal may be a metal, without these band edges.", "The magnetic cell is twice as large as the crystal's primitive cell. That folds the bands, so the next band can be the same one, brought from another wavevector."]}, "run_times": {"this_property": ["r²SCAN+rVV10 single point with band energies, 5 runs (14 atoms, 90 k-points, spin-polarised): from 51 s (bands at 64 k-points) to 2.4 min (bands at 320 k-points) on 16 vCPUs (AMD EPYC), summing to 9.3 min.", "BoltzTraP2, band interpolation and Boltzmann transport (14 atoms, 8 bands, 591 irreducible k-points): 8 s on 4 vCPUs (AMD EPYC).", "Together these used 2.5 vCPU-hours."]}}